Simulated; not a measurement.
{"formula": "TiNi12Al3", "space_group": "P4/mmm", "property": "Bader charges", "method": {"name": "r²SCAN, with Bader's analysis of the density", "program": "our DFT code", "known_error": "In our tests on over 100 crystals, our DFT code's and VASP's mean charges of an element differed by 0.01 e in the median, and by about 0.3 e at most, in perchlorates, where our DFT code's match a calculation with all the electrons."}, "notes": ["Sites are numbered by element in the order of the structure's list, and are given only where an element's atoms differ by 0.05 e or more.", "A Bader charge is not an oxidation state: in a salt it's usually smaller, and in an alloy it also counts how the atoms share the space.", "Our own script averages the atoms' charges, and gives any maximum of the density on a bond between two like atoms of a non-metal or metalloid to those atoms.", "Electrons between the atoms, as in an electride, count as an atom's unless the density has a maximum there."], "caution": "The crystal's structure or ground state is in some doubt; see the notes after the results.", "structure": {"cell": {"a": 3.544, "c": 14.081}, "sites": [["Ti", "1a", 0, 0, 0], ["Ni", "1c", 0.5, 0.5, 0], ["Ni", "1d", 0.5, 0.5, 0.5], ["Ni", "2h", 0.5, 0.5, 0.2514], ["Ni", "4i", 0, 0.5, 0.1272], ["Ni", "4i", 0, 0.5, 0.3756], ["Al", "1b", 0, 0, 0.5], ["Al", "2g", 0, 0, 0.2523]], "relaxed_in": "r²SCAN", "starting_structure": "a calculated one, made by putting other elements into a structure from the Materials Project or the Crystallography Open Database and relaxing it with the learned potential PET-OMat"}, "values": {"mean_charges_e": {"Ti": 1.45, "Ni": -0.63, "Al": 2.04}, "charges_of_unlike_sites_e": {"Ni1": -0.48, "Ni2": -0.65, "Ni3": -0.66, "Ni4": -0.58, "Ni5": -0.7}, "mean_basin_volumes_Å3": {"Ti": 8.7, "Ni": 12.8, "Al": 5.0}}, "ground_state": {"method": "r²SCAN", "program": "our DFT code", "energy_above_hull_meV_per_atom": 0, "magnetic_order": "ferromagnetic", "kind_of_order_is_decided_in_this_method": false}, "notes_on_the_results": {"notes": ["The remaining notes are on the crystal's structure and ground state.", "The magnetic order is undecided, since the lowest states are too close to rank with confidence. DFT often gives a metal weak moments that the real one lacks, so this one's may not be real."]}, "run_times": {"this_property": ["Our DFT code, r²SCAN single point with Bader charges (16 atoms, 1,352 k-points, spin-polarised): 85 s on 16 vCPUs (AMD EPYC)."]}}